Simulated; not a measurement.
{"formula": "Cs2I3O8(IO3)", "space_group": "P6_3", "property": "band gap", "method": {"name": "HSE06, without phonons or spin–orbit coupling, but for the values that name the coupling", "program": "dft", "known_error": "In our tests on crystals other than halides to which it gave 4 to 6 eV, HSE06 missed 14 measured band gaps by 0.4 eV on average, nearly always too narrow, and 28 edges of absorption by as much, either way."}, "notes": ["The change that spin–orbit coupling makes to the gap is from HSE06 made self-consistent with it."], "values": {"band_gap_eV": 4.22, "gap_type": "indirect, but nearly direct", "valence_top_at": "K", "conduction_bottom_at": "M", "least_direct_gap_eV": 4.25, "least_direct_gap_at": "M", "band_gap_with_spin_orbit_eV": 4.14, "gap_type_with_spin_orbit": "indirect", "least_direct_gap_with_spin_orbit_eV": 4.18}, "structure": {"cell": {"a": 7.311, "c": 13.874}, "sites": [["Cs", "2b", "1/3", "2/3", 0], ["Cs", "2b", "1/3", "2/3", 0.3722], ["I", "2a", 0, 0, 0.4262], ["I", "6c", 0.1407, 0.807, 0.6761], ["O", "2a", 0, 0, 0.1682], ["O", "2b", "1/3", "2/3", 0.6957], ["O", "6c", 0.0535, 0.6672, 0.1837], ["O", "6c", 0.0931, 0.8404, 0.8662], ["O", "6c", 0.1147, 0.7616, 0.5486]], "relaxed_in": "r²SCAN", "starting_structure": "a calculated one from the Materials Project"}, "ground_state": {"method": "r²SCAN", "program": "dft", "energy_above_hull_meV_per_atom": 0, "band_gap_eV": 3.41, "band_gap_with_spin_orbit_eV": 3.33, "magnetic_order": "none"}, "notes_on_the_results": {"notes": ["At their nearest, the two edges' k-points lie 0.29 Å⁻¹ apart."]}, "run_times": {"this_property": ["HSE06 single point with band energies, 2 runs (34 atoms, 18 k-points): 74 s (bands at 1 k-point) and 1.9 min (bands at 2 k-points) on 16 vCPUs (Intel Xeon).", "HSE06+SOC single point with band energies (34 atoms, 18 k-points, bands at 1 k-point): 11 min on 32 vCPUs (Intel Xeon).", "Together these used 6.6 vCPU-hours."]}}